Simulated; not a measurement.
{"material": "TaSi₂ on AlGaSb₂(001)", "family": "semiconductors under one contact", "design": {"semiconductor": "AlGaSb2", "face": "(001)", "contact": "TaSi2"}, "name": "TaSi₂ on AlGaSb₂(001)", "semiconductor": "AlGaSb2", "semiconductor_face": "(001)", "contact": "TaSi2", "contact_structure": "CrSi₂ type", "contact_space_group": "P6_222", "spin": "none, so any magnetic order is left out", "terminating_element": null, "segregated_element": null, "method": "Periodic cells of alternating semiconductor and contact, each with two interfaces and its own orientation of the contact, which takes the strain. The learned potential PET-MAD chose each cell's endings and arrangement. Our DFT code then relaxed all but the semiconductor's middle in r²SCAN (PAW, 480 eV). A barrier joins r²SCAN's Fermi level to the bulk's HSE06 band edges through the electrostatic potential in that middle, with spin–orbit coupling in the valence edge. It and the interface energy are means of the cell's two interfaces. The interface energy is against the bulk semiconductor and the strained contact, whose strain energy is the learned potential's, at the chemical potentials given, which are in the middle of any range that is left free, and against the pure element for any added atoms. That with no reservoir has each cell at the potentials that favour it least, of those that the two crystals allow with the difference between the two mixed elements held as given. A relaxation has settled once its forces are under 0.12 eV/Å and the next step promises under 0.03 eV, or once they are under 0.35 eV/Å and two steps have gained under 0.03 eV.", "check_against_measurements": {"summary": "The calculated electron barriers were compared with 84 published values, for cleanly laid metals and a few silicides on 16 semiconductors, and their difference between two semiconductors under one contact was 0.42 eV off (root mean square), or 0.38 eV without two partly finished cases. Diamond, SiC, GaN and ZnO were then set aside, as their barriers had been 0.6 to 1.2 eV off in separate checks of changing the contact, and on the other eleven it was 0.30 eV off, against 0.58 eV for predicting none, with barriers that were 0.16 eV too low on average, and nearly 0.4 eV on ZnS, ZnTe and CdTe. The difference between two contacts on one III–V crystal was worse than predicting none, and so was that between two nitrides or other such compounds on Si or Ge. On Ge, counting a later comparison, six of the seven contacts that were calculated under 0.35 eV measure 0.49 to 0.60. The ordered alloys, InAs, GaSb, AlSb, AlP, BP, BAs, BeTe, CdSe, the polar faces of CdS, compound contacts on any of these but Si and Ge, hole barriers, interface energies and the effect of changing the face are unchecked.", "properties": {"electron barrier": {"bar": "missed, with an error in a change of 0.42 eV, against a bar of 0.40 and 1.50 for predicting no change, once two partly finished cases are counted", "least_change_taken_as_resolved": "0.45 eV"}}, "failed": {"a barrier's change between two contacts on one III–V crystal": "an error in a change of 0.22 eV, against a bar of 0.40 and 0.17 for predicting no change", "a barrier's change between two nitrides or other such compounds on Si or Ge": "an error in a change of 0.36 eV, against a bar of 0.40 and 0.26 for predicting no change"}}, "notes": ["every interface is clean and at 0 K; the search lets the outer 3 to 4 Å of each crystal mix, which for a reactive metal can take up most or all of the contact, as that may be only 11 Å thick", "the search is short and can miss the lowest arrangement, and the barriers have no image lowering or band bending", "the k-mesh is shifted to leave out the zone's centre, so states at a band's very edge aren't sampled; a negative barrier means that the Fermi level lies in the band, and its size is rough", "VASP supplied the band edges' small steps from the k-mesh to the true extrema, and the spin–orbit shift", "the two mixed elements' chemical potentials differ as the energies of formation of AlSb and GaSb do, or as nearly as the contact allows", "AlGaSb₂ is an ordered crystal, which stands for the alloy with equal parts", "a parent compound's calculated gap is 0.2 to 0.4 eV too narrow, so this crystal's is probably narrower than the real alloy's"], "caution": "Some of these results are doubtful; see the notes after them.", "electron_barrier_eV": 0.51, "hole_barrier_eV": 0.34, "hse06_band_gap_eV": 0.85, "interface_energy_J_per_m2": 1.75, "interface_energy_with_no_reservoir_J_per_m2": 2.09, "values_are": "means over the cells", "cells_without_a_result": 0, "barrier_standard_error_eV": 0.1, "barrier_standard_error_is": "from the 0.14 eV by which such a contact's cells usually scatter", "chemical_potentials_against_the_elements_eV": {"Al": -0.3, "Ga": -0.23, "Sb": -0.23, "Ta": -0.69, "Si": -0.35}, "cells": [{"contact_face": "(10-10)", "contact_strains_percent": [-3.3, -6.0], "area_angstrom2": 114.0, "formula": "Al24Ga25Sb55Si81Ta44", "electron_barrier_eV": 0.48, "hole_barrier_eV": 0.37, "interface_energy_J_per_m2": 1.73, "rough_electron_barriers_at_the_semiconductors_upper_and_lower_faces_from_the_field_in_its_middle_eV": [0.38, 0.58], "k_mesh": [4, 2, 1], "largest_force_eV_per_angstrom": 0.09, "relaxation_settled": true, "thickest_mixed_layer_angstrom": 0.0, "contact_atoms": 125, "contact_atoms_over_3.6_angstrom_from_the_semiconductors": 79, "structure_from_the_learned_potential": {"lattice_angstrom": [[-4.358, 4.358, 0.0], [-13.075, -13.075, 0.0], [5.447, 1.287, 41.585]], "species": ["Ta", "Ta", "Ta", "Ta", "Si", "Si", "Si", "Si", "Si", "Si", "Si", "Si", "Si", "Si", "Si", "Si", "Ta", "Ta", "Ta", "Ta", "Ta", "Ta", "Ta", "Ta", "Si", "Si", "Si", "Si", "Si", "Sb", "Sb", "Sb", "Sb", "Al", "Sb", "Al", "Sb", "Al", "Al", "Al", "Al", "Sb", "Sb", "Sb", "Sb", "Sb", "Sb", "Ga", "Ga", "Ga", "Ga", "Ga", "Ga", "Sb", "Sb", "Sb", "Sb", "Sb", "Sb", "Al", "Al", "Al", "Al", "Al", "Al", "Sb", "Sb", "Sb", "Sb", "Sb", "Sb", "Ga", "Ga", "Ga", "Ga", "Ga", "Ga", "Sb", "Sb", "Sb", "Sb", "Sb", "Sb", "Al", "Al", "Al", "Al", "Al", "Al", "Sb", "Sb", "Sb", "Sb", "Sb", "Sb", "Ga", "Ga", "Ga", "Ga", "Ga", "Ga", "Sb", "Sb", "Sb", "Sb", "Sb", "Sb", "Al", "Al", "Al", "Al", "Al", "Al", "Sb", "Sb", "Sb", "Sb", "Sb", "Sb", "Ga", "Ga", "Ga", "Ga", "Ga", "Ga", "Sb", "Sb", "Sb", "Sb", "Sb", "Sb", "Sb", "Ga", "Si", "Si", "Si", "Si", "Ta", "Ta", "Ta", "Ta", "Ta", "Ta", "Ta", "Ta", "Si", "Si", "Si", "Si", "Si", "Si", "Si", "Si", "Si", "Si", "Si", "Si", "Ta", "Ta", "Ta", "Ta", "Si", "Si", "Si", "Si", "Si", "Si", "Si", "Si", "Si", "Si", "Si", "Si", "Ta", "Ta", "Ta", "Ta", "Ta", "Ta", "Ta", "Ta", "Si", "Si", "Si", "Si", "Si", "Si", "Si", "Si", "Si", "Si", "Si", "Si", "Ta", "Ta", "Ta", "Ta", "Si", "Si", "Si", "Si", "Si", "Si", "Si", "Si", "Si", "Si", "Si", "Si", "Ta", "Ta", "Ta", "Ta", "Ta", "Ta", "Ta", "Ta", "Si", "Si", "Si", "Si", "Si", "Si", "Si", "Si", "Si", "Si", "Si", "Si"], "cartesian_positions_angstrom": [[-7.223, -7.028, -16.409], [-10.463, -10.305, -16.39], [-0.658, -0.499, -16.351], [-3.956, -3.756, -16.336], [-6.012, 0.005, -15.678], [-9.29, -3.256, -15.696], [-2.958, 0.09, -15.67], [-15.785, -9.797, -15.663], [-12.746, -9.72, -15.668], [-12.531, -6.567, -15.649], [-9.508, -6.41, -15.652], [-6.244, -3.151, -15.617], [-8.847, -8.671, -15.19], [-5.604, -5.401, -15.05], [-12.085, -11.93, -15.004], [-2.294, -2.134, -14.981], [-4.605, -1.421, -14.264], [-14.109, -8.231, -14.272], [-7.659, -1.685, -14.26], [-7.928, -4.725, -14.26], [-14.408, -11.266, -14.239], [-4.329, 1.542, -14.218], [-10.939, -4.959, -14.247], [-11.111, -8.031, -14.243], [-7.259, -6.987, -13.637], [-0.61, -0.498, -13.566], [-10.446, -10.368, -13.521], [-4.128, -3.763, -13.46], [-8.83, -8.69, -12.77], [-9.421, -3.166, -12.4], [-15.798, -9.397, -12.353], [-6.196, 0.14, -12.311], [-12.629, -9.841, -12.338], [-9.518, -6.363, -12.321], [-2.782, -0.088, -12.252], [-12.552, -6.685, -12.192], [-6.26, -4.046, -12.04], [-6.524, 2.206, -10.593], [-6.489, -1.898, -10.56], [-2.18, 1.914, -10.431], [-6.356, -6.21, -10.405], [-8.833, -6.533, -9.532], [-13.421, -6.631, -9.537], [-12.843, -10.977, -9.285], [-4.324, -2.133, -9.093], [-4.395, 2.207, -9.053], [-8.574, -2.071, -8.951], [-13.074, -8.7, -7.84], [-8.746, -8.847, -7.914], [-8.729, -4.458, -7.736], [-4.355, -4.264, -7.549], [-4.36, 0.03, -7.599], [0.005, 0.091, -7.62], [-15.254, -8.716, -6.152], [-10.896, -8.716, -6.152], [-10.896, -4.358, -6.152], [-6.537, -4.358, -6.152], [-6.537, 0.0, -6.152], [-2.179, 0.0, -6.152], [-2.179, 2.179, -4.608], [-10.896, -10.896, -4.608], [-10.896, -6.537, -4.608], [-6.537, -6.537, -4.608], [-6.537, -2.179, -4.608], [-2.179, -2.179, -4.608], [-13.075, -10.896, -3.064], [-13.075, -6.537, -3.064], [-8.716, -6.537, -3.064], [-8.716, -2.179, -3.064], [-4.358, -2.179, -3.064], [-4.358, 2.179, -3.064], [-13.075, -8.716, -1.532], [-8.716, -8.716, -1.532], [-8.716, -4.358, -1.532], [-4.358, -4.358, -1.532], [-4.358, 0.0, -1.532], [0.0, 0.0, -1.532], [-15.254, -8.716, 0.0], [-10.896, -8.716, 0.0], [-10.896, -4.358, 0.0], [-6.537, -4.358, 0.0], [-6.537, 0.0, 0.0], [-2.179, 0.0, 0.0], [-2.179, 2.179, 1.544], [-10.896, -10.896, 1.544], [-10.896, -6.537, 1.544], [-6.537, -6.537, 1.544], [-6.537, -2.179, 1.544], [-2.179, -2.179, 1.544], [-13.075, -10.896, 3.088], [-13.075, -6.537, 3.088], [-8.716, -6.537, 3.088], [-8.716, -2.179, 3.088], [-4.358, -2.179, 3.088], [-4.358, 2.179, 3.088], [-13.075, -8.716, 4.62], [-8.716, -8.716, 4.62], [-8.716, -4.358, 4.62], [-4.358, -4.358, 4.62], [-4.358, 0.0, 4.62], [0.0, 0.0, 4.62], [-15.254, -8.716, 6.152], [-10.896, -8.716, 6.152], [-10.896, -4.358, 6.152], [-6.537, -4.358, 6.152], [-6.537, 0.0, 6.152], [-2.179, 0.0, 6.152], [-2.221, 2.19, 7.669], [-10.885, -10.962, 7.671], [-10.823, -6.508, 7.721], [-6.57, -6.529, 7.756], [-6.516, -2.163, 7.656], [-2.193, -2.172, 7.682], [-13.111, -11.01, 9.16], [-13.044, -6.697, 9.174], [-8.654, -2.026, 9.202], [-4.371, -2.088, 9.237], [-4.396, 2.153, 9.254], [-8.718, -6.502, 9.437], [-12.081, -8.917, 10.41], [-9.576, -8.891, 10.45], [-0.331, -0.054, 10.743], [-8.463, -4.112, 10.858], [-4.222, -4.199, 10.809], [-4.509, 0.04, 10.866], [-6.272, -3.787, 12.519], [-2.405, -0.263, 12.628], [-6.583, 0.668, 12.658], [-9.965, -2.521, 12.755], [-12.985, -5.472, 12.86], [-16.141, -8.878, 12.839], [-12.322, -10.05, 12.915], [-9.117, -6.854, 13.371], [-6.122, -1.564, 13.89], [-2.853, 1.902, 13.987], [-12.614, -7.79, 14.066], [-9.354, -4.584, 14.137], [-5.16, 2.579, 14.66], [-8.413, -0.749, 14.69], [-3.787, -2.074, 14.696], [-13.632, -11.864, 14.722], [-14.921, -7.168, 14.743], [-7.112, -5.386, 14.765], [-10.405, -8.637, 14.832], [-11.649, -3.953, 14.843], [-4.484, 0.246, 15.403], [-10.996, -6.284, 15.497], [-14.278, -9.519, 15.479], [-7.747, -3.043, 15.509], [-5.509, -3.698, 16.083], [-6.699, 0.891, 16.101], [-16.51, -8.874, 16.142], [-2.27, -0.416, 16.117], [-9.949, -2.352, 16.182], [-13.213, -5.602, 16.214], [-12.084, -10.223, 16.196], [-8.813, -6.968, 16.219], [-6.105, -1.398, 16.792], [-2.853, 1.89, 16.803], [-12.658, -7.914, 16.88], [-9.382, -4.653, 16.903], [-11.685, -4.038, 17.536], [-14.964, -7.305, 17.504], [-5.157, 2.494, 17.44], [-8.411, -0.771, 17.451], [-7.062, -5.262, 17.499], [-10.355, -8.537, 17.533], [-13.625, -11.804, 17.473], [-3.796, -2.006, 17.433], [-11.018, -6.29, 18.175], [-14.3, -9.56, 18.126], [-4.48, 0.246, 18.08], [-7.732, -3.011, 18.127], [-13.296, -5.646, 18.966], [-16.576, -8.912, 18.926], [-6.753, 0.895, 18.905], [-10.011, -2.371, 18.947], [-8.743, -6.936, 18.971], [-12.025, -10.208, 18.95], [-2.206, -0.4, 18.904], [-5.455, -3.664, 18.913], [-9.375, -4.651, 19.718], [-12.658, -7.927, 19.724], [-2.852, 1.882, 19.69], [-6.106, -1.382, 19.68], [-11.616, -3.984, 20.386], [-14.9, -7.255, 20.38], [-5.092, 2.558, 20.355], [-8.346, -0.71, 20.355], [-10.418, -8.6, 20.395], [-13.689, -11.862, 20.367], [-3.867, -2.047, 20.346], [-7.134, -5.321, 20.377], [-11.018, -6.293, 21.046], [-14.294, -9.561, 21.038], [-4.482, 0.252, 21.017], [-7.744, -3.014, 21.028], [-13.321, -5.689, 21.713], [-16.596, -8.948, 21.7], [-6.782, 0.867, 21.683], [-10.046, -2.413, 21.699], [-8.711, -6.901, 21.709], [-11.992, -10.171, 21.715], [-2.183, -0.356, 21.693], [-5.437, -3.62, 21.68], [-12.655, -7.931, 22.382], [-2.853, 1.886, 22.364], [-6.112, -1.373, 22.344], [-9.377, -4.66, 22.363], [-14.935, -7.283, 23.148], [-5.132, 2.537, 23.133], [-8.395, -0.73, 23.125], [-11.654, -4.02, 23.131], [-10.372, -8.577, 23.145], [-13.651, -11.837, 23.14], [-3.838, -2.023, 23.119], [-7.098, -5.31, 23.135], [-11.013, -6.298, 23.942], [-14.288, -9.56, 23.961], [-4.484, 0.262, 23.924], [-7.749, -3.02, 23.849], [-13.251, -5.615, 24.599], [-16.535, -8.874, 24.599], [-6.73, 0.94, 24.577], [-9.98, -2.34, 24.583], [-12.041, -10.233, 24.605], [-2.246, -0.424, 24.597], [-5.516, -3.7, 24.58], [-8.759, -6.975, 24.586]]}, "structure_relaxed_in_r2scan": {"lattice_angstrom": [[-4.358, 4.358, 0.0], [-13.075, -13.075, 0.0], [5.452, 1.291, 41.657]], "species": ["Ta", "Ta", "Ta", "Ta", "Si", "Si", "Si", "Si", "Si", "Si", "Si", "Si", "Si", "Si", "Si", "Si", "Ta", "Ta", "Ta", "Ta", "Ta", "Ta", "Ta", "Ta", "Si", "Si", "Si", "Si", "Si", "Sb", "Sb", "Sb", "Sb", "Al", "Sb", "Al", "Sb", "Al", "Al", "Al", "Al", "Sb", "Sb", "Sb", "Sb", "Sb", "Sb", "Ga", "Ga", "Ga", "Ga", "Ga", "Ga", "Sb", "Sb", "Sb", "Sb", "Sb", "Sb", "Al", "Al", "Al", "Al", "Al", "Al", "Sb", "Sb", "Sb", "Sb", "Sb", "Sb", "Ga", "Ga", "Ga", "Ga", "Ga", "Ga", "Sb", "Sb", "Sb", "Sb", "Sb", "Sb", "Al", "Al", "Al", "Al", "Al", "Al", "Sb", "Sb", "Sb", "Sb", "Sb", "Sb", "Ga", "Ga", "Ga", "Ga", "Ga", "Ga", "Sb", "Sb", "Sb", "Sb", "Sb", "Sb", "Al", "Al", "Al", "Al", "Al", "Al", "Sb", "Sb", "Sb", "Sb", "Sb", "Sb", "Ga", "Ga", "Ga", "Ga", "Ga", "Ga", "Sb", "Sb", "Sb", "Sb", "Sb", "Sb", "Sb", "Ga", "Si", "Si", "Si", "Si", "Ta", "Ta", "Ta", "Ta", "Ta", "Ta", "Ta", "Ta", "Si", "Si", "Si", "Si", "Si", "Si", "Si", "Si", "Si", "Si", "Si", "Si", "Ta", "Ta", "Ta", "Ta", "Si", "Si", "Si", "Si", "Si", "Si", "Si", "Si", "Si", "Si", "Si", "Si", "Ta", "Ta", "Ta", "Ta", "Ta", "Ta", "Ta", "Ta", "Si", "Si", "Si", "Si", "Si", "Si", "Si", "Si", "Si", "Si", "Si", "Si", "Ta", "Ta", "Ta", "Ta", "Si", "Si", "Si", "Si", "Si", "Si", "Si", "Si", "Si", "Si", "Si", "Si", "Ta", "Ta", "Ta", "Ta", "Ta", "Ta", "Ta", "Ta", "Si", "Si", "Si", "Si", "Si", "Si", "Si", "Si", "Si", "Si", "Si", "Si"], "cartesian_positions_angstrom": [[-7.208, -7.032, -16.421], [-10.448, -10.288, -16.421], [-0.645, -0.494, -16.387], [-3.944, -3.765, -16.326], [-5.968, 0.039, -15.694], [-9.255, -3.241, -15.739], [-2.961, 0.088, -15.698], [-15.751, -9.772, -15.697], [-12.757, -9.728, -15.708], [-12.504, -6.544, -15.682], [-9.51, -6.418, -15.69], [-6.257, -3.178, -15.63], [-8.838, -8.667, -15.221], [-5.604, -5.414, -15.039], [-12.076, -11.917, -15.027], [-2.269, -2.122, -15.014], [-4.595, -1.407, -14.267], [-14.079, -8.232, -14.29], [-7.63, -1.696, -14.253], [-7.943, -4.715, -14.269], [-14.412, -11.226, -14.232], [-4.293, 1.541, -14.228], [-10.926, -4.961, -14.28], [-11.09, -8.006, -14.26], [-7.292, -6.988, -13.662], [-0.603, -0.491, -13.627], [-10.454, -10.372, -13.545], [-4.126, -3.755, -13.468], [-8.824, -8.693, -12.753], [-9.45, -3.16, -12.426], [-15.812, -9.324, -12.338], [-6.184, 0.119, -12.317], [-12.63, -9.828, -12.324], [-9.539, -6.396, -12.276], [-2.765, -0.127, -12.247], [-12.582, -6.677, -12.166], [-6.277, -4.07, -12.033], [-6.528, 2.179, -10.609], [-6.506, -1.914, -10.556], [-2.196, 1.91, -10.478], [-6.369, -6.244, -10.419], [-8.833, -6.542, -9.506], [-13.528, -6.645, -9.507], [-12.888, -10.954, -9.26], [-4.327, -2.128, -9.096], [-4.4, 2.207, -9.057], [-8.594, -2.092, -8.948], [-13.079, -8.694, -7.806], [-8.746, -8.872, -7.885], [-8.724, -4.467, -7.718], [-4.353, -4.269, -7.556], [-4.357, 0.034, -7.596], [0.005, 0.092, -7.62], [-15.254, -8.716, -6.152], [-10.896, -8.716, -6.152], [-10.896, -4.358, -6.152], [-6.537, -4.358, -6.152], [-6.537, 0.0, -6.152], [-2.179, 0.0, -6.152], [-2.179, 2.179, -4.608], [-10.896, -10.896, -4.608], [-10.896, -6.537, -4.608], [-6.537, -6.537, -4.608], [-6.537, -2.179, -4.608], [-2.179, -2.179, -4.608], [-13.075, -10.896, -3.064], [-13.075, -6.537, -3.064], [-8.716, -6.537, -3.064], [-8.716, -2.179, -3.064], [-4.358, -2.179, -3.064], [-4.358, 2.179, -3.064], [-13.075, -8.716, -1.532], [-8.716, -8.716, -1.532], [-8.716, -4.358, -1.532], [-4.358, -4.358, -1.532], [-4.358, 0.0, -1.532], [0.0, 0.0, -1.532], [-15.254, -8.716, 0.0], [-10.896, -8.716, 0.0], [-10.896, -4.358, 0.0], [-6.537, -4.358, 0.0], [-6.537, 0.0, 0.0], [-2.179, 0.0, 0.0], [-2.179, 2.179, 1.544], [-10.896, -10.896, 1.544], [-10.896, -6.537, 1.544], [-6.537, -6.537, 1.544], [-6.537, -2.179, 1.544], [-2.179, -2.179, 1.544], [-13.075, -10.896, 3.088], [-13.075, -6.537, 3.088], [-8.716, -6.537, 3.088], [-8.716, -2.179, 3.088], [-4.358, -2.179, 3.088], [-4.358, 2.179, 3.088], [-13.075, -8.716, 4.62], [-8.716, -8.716, 4.62], [-8.716, -4.358, 4.62], [-4.358, -4.358, 4.62], [-4.358, 0.0, 4.62], [0.0, 0.0, 4.62], [-15.254, -8.716, 6.152], [-10.896, -8.716, 6.152], [-10.896, -4.358, 6.152], [-6.537, -4.358, 6.152], [-6.537, 0.0, 6.152], [-2.179, 0.0, 6.152], [-2.24, 2.188, 7.68], [-10.912, -10.963, 7.672], [-10.873, -6.514, 7.718], [-6.619, -6.518, 7.735], [-6.537, -2.162, 7.666], [-2.218, -2.168, 7.688], [-13.133, -10.986, 9.175], [-13.086, -6.668, 9.195], [-8.718, -1.986, 9.161], [-4.392, -2.052, 9.251], [-4.427, 2.151, 9.256], [-8.757, -6.496, 9.423], [-12.102, -8.875, 10.422], [-9.611, -8.87, 10.518], [-0.359, -0.046, 10.742], [-8.554, -4.09, 10.732], [-4.313, -4.197, 10.783], [-4.548, 0.062, 10.916], [-6.451, -3.825, 12.343], [-2.409, -0.25, 12.593], [-6.685, 0.628, 12.62], [-9.934, -2.593, 12.773], [-12.874, -5.521, 12.826], [-16.109, -8.9, 12.807], [-12.334, -10.053, 12.872], [-9.133, -6.883, 13.244], [-6.081, -1.665, 13.808], [-2.85, 1.911, 14.015], [-12.622, -7.826, 14.092], [-9.337, -4.664, 14.16], [-5.164, 2.605, 14.645], [-8.362, -0.739, 14.689], [-3.73, -2.071, 14.681], [-13.598, -11.876, 14.698], [-14.93, -7.156, 14.715], [-7.035, -5.386, 14.704], [-10.353, -8.635, 14.772], [-11.616, -3.957, 14.817], [-4.464, 0.254, 15.409], [-10.982, -6.298, 15.515], [-14.26, -9.51, 15.472], [-7.719, -3.049, 15.48], [-5.493, -3.7, 16.04], [-6.642, 0.916, 16.1], [-16.476, -8.849, 16.141], [-2.256, -0.42, 16.121], [-9.903, -2.335, 16.175], [-13.186, -5.592, 16.195], [-12.075, -10.23, 16.181], [-8.787, -6.971, 16.187], [-6.083, -1.398, 16.799], [-2.834, 1.898, 16.814], [-12.631, -7.911, 16.904], [-9.355, -4.652, 16.896], [-11.678, -4.044, 17.494], [-14.961, -7.312, 17.455], [-5.149, 2.499, 17.404], [-8.404, -0.764, 17.42], [-7.017, -5.238, 17.449], [-10.31, -8.519, 17.484], [-13.595, -11.794, 17.439], [-3.759, -1.988, 17.404], [-10.993, -6.283, 18.172], [-14.276, -9.558, 18.123], [-4.457, 0.256, 18.081], [-7.709, -3.003, 18.125], [-13.271, -5.639, 18.967], [-16.553, -8.905, 18.928], [-6.729, 0.905, 18.908], [-9.997, -2.365, 18.935], [-8.713, -6.932, 18.965], [-12.004, -10.207, 18.949], [-2.184, -0.394, 18.918], [-5.43, -3.647, 18.916], [-9.355, -4.645, 19.73], [-12.641, -7.926, 19.739], [-2.832, 1.887, 19.719], [-6.086, -1.373, 19.712], [-11.584, -3.966, 20.407], [-14.869, -7.238, 20.407], [-5.06, 2.572, 20.387], [-8.317, -0.689, 20.382], [-10.409, -8.605, 20.411], [-13.679, -11.872, 20.394], [-3.856, -2.056, 20.375], [-7.124, -5.327, 20.392], [-11.004, -6.286, 21.062], [-14.272, -9.557, 21.066], [-4.461, 0.257, 21.048], [-7.724, -3.008, 21.038], [-13.32, -5.693, 21.731], [-16.594, -8.957, 21.712], [-6.776, 0.86, 21.7], [-10.043, -2.413, 21.699], [-8.676, -6.876, 21.712], [-11.955, -10.152, 21.726], [-2.145, -0.343, 21.708], [-5.403, -3.598, 21.684], [-12.638, -7.924, 22.396], [-2.832, 1.887, 22.376], [-6.096, -1.37, 22.366], [-9.36, -4.646, 22.37], [-14.922, -7.282, 23.185], [-5.111, 2.539, 23.182], [-8.377, -0.718, 23.152], [-11.64, -4.004, 23.17], [-10.351, -8.56, 23.182], [-13.627, -11.832, 23.186], [-3.814, -2.012, 23.162], [-7.079, -5.295, 23.158], [-11.002, -6.284, 23.978], [-14.273, -9.557, 24.006], [-4.456, 0.267, 23.986], [-7.734, -3.008, 23.883], [-13.234, -5.597, 24.671], [-16.51, -8.867, 24.68], [-6.701, 0.954, 24.651], [-9.959, -2.313, 24.649], [-12.022, -10.234, 24.677], [-2.222, -0.431, 24.678], [-5.509, -3.711, 24.644], [-8.756, -6.97, 24.651]]}}, {"contact_face": "(10-10)", "contact_strains_percent": [-3.3, -6.0], "area_angstrom2": 114.0, "formula": "Al27Ga24Sb55Si74Ta44", "electron_barrier_eV": 0.54, "hole_barrier_eV": 0.31, "interface_energy_J_per_m2": 1.76, "k_mesh": [4, 2, 1], "largest_force_eV_per_angstrom": 0.056, "relaxation_settled": true, "thickest_mixed_layer_angstrom": 0.0, "contact_atoms": 118, "contact_atoms_over_3.6_angstrom_from_the_semiconductors": 78, "structure_from_the_learned_potential": {"lattice_angstrom": [[4.358, 4.358, 0.0], [-13.075, 13.075, 0.0], [-6.131, 2.186, 40.524]], "species": ["Si", "Si", "Si", "Si", "Si", "Si", "Si", "Si", "Ta", "Ta", "Ta", "Ta", "Si", "Si", "Si", "Si", "Si", "Si", "Si", "Si", "Si", "Si", "Si", "Si", "Ta", "Ta", "Ta", "Ta", "Ta", "Ta", "Ta", "Ta", "Al", "Sb", "Sb", "Sb", "Sb", "Al", "Sb", "Sb", "Al", "Sb", "Al", "Al", "Al", "Al", "Sb", "Sb", "Sb", "Sb", "Sb", "Sb", "Ga", "Ga", "Ga", "Ga", "Ga", "Ga", "Sb", "Sb", "Sb", "Sb", "Sb", "Sb", "Al", "Al", "Al", "Al", "Al", "Al", "Sb", "Sb", "Sb", "Sb", "Sb", "Sb", "Ga", "Ga", "Ga", "Ga", "Ga", "Ga", "Sb", "Sb", "Sb", "Sb", "Sb", "Sb", "Al", "Al", "Al", "Al", "Al", "Al", "Sb", "Sb", "Sb", "Sb", "Sb", "Sb", "Ga", "Ga", "Ga", "Ga", "Ga", "Ga", "Sb", "Sb", "Sb", "Sb", "Sb", "Sb", "Al", "Al", "Al", "Al", "Al", "Al", "Sb", "Sb", "Sb", "Sb", "Sb", "Sb", "Ga", "Ga", "Ga", "Ga", "Ga", "Sb", "Ga", "Sb", "Sb", "Sb", "Al", "Sb", "Sb", "Al", "Si", "Si", "Ta", "Ta", "Ta", "Ta", "Ta", "Ta", "Ta", "Ta", "Si", "Si", "Si", "Si", "Si", "Si", "Si", "Si", "Si", "Si", "Si", "Si", "Ta", "Ta", "Ta", "Ta", "Si", "Si", "Si", "Si", "Si", "Si", "Si", "Si", "Si", "Si", "Si", "Si", "Ta", "Ta", "Ta", "Ta", "Ta", "Ta", "Ta", "Ta", "Si", "Si", "Si", "Si", "Si", "Si", "Si", "Si", "Si", "Si", "Si", "Si", "Ta", "Ta", "Ta", "Ta", "Si", "Si", "Si", "Si", "Si", "Si", "Si", "Si", "Si", "Si", "Si", "Si", "Ta", "Ta", "Ta", "Ta", "Ta", "Ta", "Ta", "Ta", "Si", "Si", "Si", "Si"], "cartesian_positions_angstrom": [[2.82, 4.95, -16.699], [-3.444, 8.329, -16.662], [-9.972, 14.876, -16.669], [-0.151, 5.091, -16.668], [-6.988, 14.743, -16.634], [-0.455, 8.185, -16.656], [-3.746, 11.467, -16.616], [-6.699, 11.607, -16.602], [-2.484, 4.457, -16.125], [0.781, 1.207, -16.108], [-5.762, 7.71, -16.08], [-9.031, 11.004, -15.981], [-8.557, 16.342, -15.329], [1.393, 3.496, -15.335], [-2.005, 9.785, -15.292], [-8.413, 13.294, -15.257], [-1.897, 6.709, -15.276], [1.305, 6.558, -15.263], [-5.146, 9.976, -15.212], [-5.297, 13.093, -15.188], [-7.36, 9.319, -14.732], [-10.681, 12.702, -14.749], [-0.822, 2.851, -14.731], [-4.126, 6.05, -14.721], [2.937, 4.892, -14.025], [-3.505, 8.331, -13.938], [-0.218, 5.14, -13.938], [-0.384, 8.114, -13.93], [-7.022, 14.784, -13.886], [-3.629, 11.381, -13.875], [-6.743, 11.644, -13.858], [-10.1, 14.984, -13.874], [-8.94, 10.473, -12.995], [-12.135, 13.037, -12.454], [-5.878, 8.346, -12.362], [-2.358, 4.011, -12.338], [-8.493, 13.302, -12.054], [-4.055, 6.18, -12.032], [1.421, 4.049, -11.884], [-2.162, 9.485, -11.84], [-1.419, 6.622, -11.792], [-4.947, 12.324, -11.525], [-6.937, 10.559, -11.179], [-6.627, 15.145, -11.048], [-10.847, 14.837, -10.768], [2.212, 6.339, -10.61], [-0.133, 6.56, -9.314], [-8.82, 10.864, -9.271], [-8.693, 15.251, -9.208], [0.052, 2.062, -9.155], [-4.863, 6.628, -9.226], [-3.593, 10.939, -9.178], [-4.334, 13.055, -7.698], [-8.706, 13.058, -7.72], [-0.033, 8.762, -7.75], [-4.329, 8.748, -7.716], [-0.017, -0.059, -7.626], [-0.023, 4.362, -7.744], [-6.537, 13.075, -6.152], [-10.896, 13.075, -6.152], [-2.179, 8.716, -6.152], [-6.537, 8.716, -6.152], [2.179, 4.358, -6.152], [-2.179, 4.358, -6.152], [-6.537, 10.896, -4.608], [-6.537, 15.254, -4.608], [-2.179, 6.537, -4.608], [-2.179, 10.896, -4.608], [2.179, 2.179, -4.608], [2.179, 6.537, -4.608], [-4.358, 10.896, -3.064], [-8.716, 10.896, -3.064], [0.0, 6.537, -3.064], [-4.358, 6.537, -3.064], [-8.716, 15.254, -3.064], [0.0, 2.179, -3.064], [-4.358, 13.075, -1.532], [-8.716, 13.075, -1.532], [0.0, 8.716, -1.532], [-4.358, 8.716, -1.532], [0.0, 0.0, -1.532], [0.0, 4.358, -1.532], [-6.537, 13.075, 0.0], [-10.896, 13.075, 0.0], [-2.179, 8.716, 0.0], [-6.537, 8.716, 0.0], [2.179, 4.358, 0.0], [-2.179, 4.358, 0.0], [-6.537, 10.896, 1.544], [-6.537, 15.254, 1.544], [-2.179, 6.537, 1.544], [-2.179, 10.896, 1.544], [2.179, 2.179, 1.544], [2.179, 6.537, 1.544], [-4.358, 10.896, 3.088], [-8.716, 10.896, 3.088], [0.0, 6.537, 3.088], [-4.358, 6.537, 3.088], [-8.716, 15.254, 3.088], [0.0, 2.179, 3.088], [-4.358, 13.075, 4.62], [-8.716, 13.075, 4.62], [0.0, 8.716, 4.62], [-4.358, 8.716, 4.62], [0.0, 0.0, 4.62], [0.0, 4.358, 4.62], [-6.537, 13.075, 6.152], [-10.896, 13.075, 6.152], [-2.179, 8.716, 6.152], [-6.537, 8.716, 6.152], [2.179, 4.358, 6.152], [-2.179, 4.358, 6.152], [-6.51, 10.898, 7.749], [-6.508, 15.252, 7.686], [-2.155, 6.512, 7.662], [-2.2, 10.92, 7.692], [2.204, 2.167, 7.729], [2.099, 6.554, 7.676], [-4.341, 6.698, 9.154], [-0.025, 6.161, 9.211], [-0.077, 2.351, 9.189], [-8.649, 15.002, 9.24], [-8.72, 10.93, 9.292], [-4.313, 10.852, 9.356], [-0.289, 8.602, 10.051], [4.141, 4.294, 10.216], [-8.666, 8.741, 10.93], [-4.101, 8.672, 11.122], [-8.78, 12.94, 11.209], [-11.252, 13.608, 11.757], [0.068, 3.176, 11.832], [-2.824, 4.12, 11.998], [-6.27, 7.039, 12.106], [-6.56, 10.677, 12.114], [0.39, 5.944, 12.151], [2.573, 4.354, 12.347], [-1.713, 7.959, 12.423], [-9.82, 10.316, 12.577], [-7.86, 14.39, 13.297], [-4.222, 10.968, 13.384], [-7.904, 8.897, 13.942], [-4.905, 8.698, 13.959], [-1.445, 2.366, 13.989], [1.572, 2.206, 13.997], [-8.244, 12.03, 14.004], [-4.67, 5.589, 14.026], [-1.665, 5.514, 14.04], [-11.208, 12.14, 14.098], [-5.908, 12.669, 14.628], [-9.209, 15.928, 14.795], [0.633, 6.108, 14.806], [-2.6, 9.344, 14.828], [-0.006, 3.871, 15.338], [0.168, 0.694, 15.348], [-3.259, 7.127, 15.354], [-6.567, 10.437, 15.379], [-9.844, 13.699, 15.399], [-3.062, 3.97, 15.404], [-6.3, 7.233, 15.397], [-9.574, 10.477, 15.412], [-4.26, 11.006, 16.097], [-7.54, 14.274, 16.123], [2.259, 4.467, 16.181], [-0.988, 7.736, 16.186], [1.639, 2.142, 16.749], [-1.601, 5.414, 16.757], [-4.865, 8.698, 16.733], [-8.152, 11.965, 16.75], [-1.463, 2.431, 16.739], [-4.726, 5.705, 16.739], [-7.996, 8.952, 16.73], [-11.287, 12.23, 16.77], [0.648, 6.1, 17.43], [-2.627, 9.382, 17.411], [-5.893, 12.64, 17.372], [-9.177, 15.902, 17.418], [-0.004, 3.813, 18.216], [-3.269, 7.096, 18.202], [-6.542, 10.364, 18.188], [-9.819, 13.624, 18.222], [-3.066, 4.024, 18.212], [-6.334, 7.301, 18.194], [-9.613, 10.552, 18.205], [0.192, 0.747, 18.223], [2.272, 4.459, 18.983], [-0.989, 7.735, 18.969], [-4.263, 11.011, 18.952], [-7.538, 14.271, 18.972], [-1.412, 2.341, 19.654], [-4.677, 5.62, 19.635], [-7.952, 8.891, 19.629], [-11.224, 12.15, 19.654], [-1.658, 5.495, 19.642], [-4.932, 8.77, 19.629], [-8.206, 12.03, 19.642], [1.603, 2.218, 19.66], [0.642, 6.098, 20.311], [-2.626, 9.375, 20.287], [-5.9, 12.64, 20.292], [-9.169, 15.904, 20.317], [0.039, 3.795, 20.979], [-3.227, 7.073, 20.952], [-6.505, 10.34, 20.957], [-9.78, 13.604, 20.983], [-3.106, 4.045, 20.967], [-6.379, 7.319, 20.952], [-9.658, 10.581, 20.971], [0.156, 0.772, 20.989], [-0.99, 7.741, 21.637], [-4.26, 11.01, 21.622], [-7.537, 14.271, 21.653], [2.277, 4.463, 21.671], [-1.631, 5.453, 22.396], [-4.904, 8.732, 22.373], [-8.189, 11.987, 22.405], [1.618, 2.182, 22.427], [-4.699, 5.665, 22.377], [-7.975, 8.925, 22.388], [-11.252, 12.193, 22.42], [-1.425, 2.384, 22.418], [0.651, 6.091, 23.197], [-2.622, 9.386, 23.179], [-5.902, 12.626, 23.181], [-9.182, 15.912, 23.23]]}, "structure_relaxed_in_r2scan": {"lattice_angstrom": [[4.358, 4.358, 0.0], [-13.075, 13.075, 0.0], [-6.164, 2.204, 40.692]], "species": ["Si", "Si", "Si", "Si", "Si", "Si", "Si", "Si", "Ta", "Ta", "Ta", "Ta", "Si", "Si", "Si", "Si", "Si", "Si", "Si", "Si", "Si", "Si", "Si", "Si", "Ta", "Ta", "Ta", "Ta", "Ta", "Ta", "Ta", "Ta", "Al", "Sb", "Sb", "Sb", "Sb", "Al", "Sb", "Sb", "Al", "Sb", "Al", "Al", "Al", "Al", "Sb", "Sb", "Sb", "Sb", "Sb", "Sb", "Ga", "Ga", "Ga", "Ga", "Ga", "Ga", "Sb", "Sb", "Sb", "Sb", "Sb", "Sb", "Al", "Al", "Al", "Al", "Al", "Al", "Sb", "Sb", "Sb", "Sb", "Sb", "Sb", "Ga", "Ga", "Ga", "Ga", "Ga", "Ga", "Sb", "Sb", "Sb", "Sb", "Sb", "Sb", "Al", "Al", "Al", "Al", "Al", "Al", "Sb", "Sb", "Sb", "Sb", "Sb", "Sb", "Ga", "Ga", "Ga", "Ga", "Ga", "Ga", "Sb", "Sb", "Sb", "Sb", "Sb", "Sb", "Al", "Al", "Al", "Al", "Al", "Al", "Sb", "Sb", "Sb", "Sb", "Sb", "Sb", "Ga", "Ga", "Ga", "Ga", "Ga", "Sb", "Ga", "Sb", "Sb", "Sb", "Al", "Sb", "Sb", "Al", "Si", "Si", "Ta", "Ta", "Ta", "Ta", "Ta", "Ta", "Ta", "Ta", "Si", "Si", "Si", "Si", "Si", "Si", "Si", "Si", "Si", "Si", "Si", "Si", "Ta", "Ta", "Ta", "Ta", "Si", "Si", "Si", "Si", "Si", "Si", "Si", "Si", "Si", "Si", "Si", "Si", "Ta", "Ta", "Ta", "Ta", "Ta", "Ta", "Ta", "Ta", "Si", "Si", "Si", "Si", "Si", "Si", "Si", "Si", "Si", "Si", "Si", "Si", "Ta", "Ta", "Ta", "Ta", "Si", "Si", "Si", "Si", "Si", "Si", "Si", "Si", "Si", "Si", "Si", "Si", "Ta", "Ta", "Ta", "Ta", "Ta", "Ta", "Ta", "Ta", "Si", "Si", "Si", "Si"], "cartesian_positions_angstrom": [[2.83, 4.987, -16.76], [-3.403, 8.304, -16.728], [-9.913, 14.881, -16.722], [-0.116, 5.096, -16.738], [-6.97, 14.775, -16.685], [-0.444, 8.191, -16.717], [-3.738, 11.479, -16.678], [-6.65, 11.588, -16.656], [-2.456, 4.462, -16.205], [0.824, 1.224, -16.205], [-5.739, 7.7, -16.15], [-8.998, 11.016, -16.048], [-8.517, 16.359, -15.397], [1.393, 3.534, -15.41], [-1.96, 9.736, -15.36], [-8.396, 13.321, -15.309], [-1.901, 6.742, -15.336], [1.336, 6.533, -15.335], [-5.125, 9.996, -15.304], [-5.25, 13.085, -15.239], [-7.329, 9.316, -14.795], [-10.652, 12.718, -14.809], [-0.802, 2.851, -14.851], [-4.101, 6.038, -14.822], [2.963, 4.883, -14.064], [-3.512, 8.335, -13.983], [-0.21, 5.152, -13.987], [-0.344, 8.084, -13.953], [-7.014, 14.804, -13.906], [-3.596, 11.363, -13.938], [-6.699, 11.645, -13.881], [-10.056, 15.019, -13.949], [-8.929, 10.441, -13.015], [-12.122, 13.117, -12.444], [-5.893, 8.37, -12.384], [-2.306, 3.967, -12.337], [-8.509, 13.326, -12.059], [-4.072, 6.143, -12.077], [1.478, 4.118, -11.894], [-2.225, 9.508, -11.869], [-1.44, 6.616, -11.833], [-4.871, 12.294, -11.54], [-6.978, 10.606, -11.178], [-6.664, 15.21, -11.04], [-10.941, 14.906, -10.706], [2.133, 6.383, -10.494], [-0.232, 6.574, -9.283], [-8.849, 10.879, -9.268], [-8.718, 15.25, -9.208], [0.002, 2.079, -9.086], [-4.829, 6.604, -9.208], [-3.542, 10.901, -9.156], [-4.334, 13.053, -7.71], [-8.715, 13.055, -7.707], [-0.021, 8.762, -7.716], [-4.327, 8.724, -7.695], [-0.019, -0.065, -7.61], [-0.023, 4.384, -7.716], [-6.537, 13.075, -6.152], [-10.896, 13.075, -6.152], [-2.179, 8.716, -6.152], [-6.537, 8.716, -6.152], [2.179, 4.358, -6.152], [-2.179, 4.358, -6.152], [-6.537, 10.896, -4.608], [-6.537, 15.254, -4.608], [-2.179, 6.537, -4.608], [-2.179, 10.896, -4.608], [2.179, 2.179, -4.608], [2.179, 6.537, -4.608], [-4.358, 10.896, -3.064], [-8.716, 10.896, -3.064], [0.0, 6.537, -3.064], [-4.358, 6.537, -3.064], [-8.716, 15.254, -3.064], [0.0, 2.179, -3.064], [-4.358, 13.075, -1.532], [-8.716, 13.075, -1.532], [0.0, 8.716, -1.532], [-4.358, 8.716, -1.532], [0.0, 0.0, -1.532], [0.0, 4.358, -1.532], [-6.537, 13.075, 0.0], [-10.896, 13.075, 0.0], [-2.179, 8.716, 0.0], [-6.537, 8.716, 0.0], [2.179, 4.358, 0.0], [-2.179, 4.358, 0.0], [-6.537, 10.896, 1.544], [-6.537, 15.254, 1.544], [-2.179, 6.537, 1.544], [-2.179, 10.896, 1.544], [2.179, 2.179, 1.544], [2.179, 6.537, 1.544], [-4.358, 10.896, 3.088], [-8.716, 10.896, 3.088], [0.0, 6.537, 3.088], [-4.358, 6.537, 3.088], [-8.716, 15.254, 3.088], [0.0, 2.179, 3.088], [-4.358, 13.075, 4.62], [-8.716, 13.075, 4.62], [0.0, 8.716, 4.62], [-4.358, 8.716, 4.62], [0.0, 0.0, 4.62], [0.0, 4.358, 4.62], [-6.537, 13.075, 6.152], [-10.896, 13.075, 6.152], [-2.179, 8.716, 6.152], [-6.537, 8.716, 6.152], [2.179, 4.358, 6.152], [-2.179, 4.358, 6.152], [-6.519, 10.898, 7.746], [-6.523, 15.246, 7.687], [-2.16, 6.511, 7.662], [-2.206, 10.916, 7.681], [2.224, 2.151, 7.727], [2.071, 6.55, 7.665], [-4.351, 6.694, 9.158], [-0.039, 6.157, 9.235], [-0.079, 2.308, 9.133], [-8.64, 14.953, 9.255], [-8.738, 10.898, 9.298], [-4.323, 10.885, 9.338], [-0.197, 8.609, 10.076], [4.132, 4.26, 10.199], [-8.523, 8.725, 10.961], [-4.102, 8.718, 11.068], [-8.795, 12.875, 11.24], [-11.264, 13.61, 11.713], [0.102, 2.959, 11.749], [-2.717, 4.156, 11.995], [-6.264, 7.077, 12.088], [-6.524, 10.788, 12.132], [0.372, 5.971, 12.16], [2.509, 4.365, 12.284], [-1.702, 8.023, 12.362], [-9.822, 10.411, 12.527], [-7.827, 14.398, 13.338], [-4.2, 10.983, 13.433], [-7.9, 8.962, 13.891], [-4.902, 8.701, 13.954], [-1.427, 2.381, 13.975], [1.526, 2.236, 13.996], [-8.23, 12.039, 14.001], [-4.643, 5.591, 14.032], [-1.682, 5.571, 14.069], [-11.255, 12.197, 14.077], [-5.9, 12.694, 14.7], [-9.244, 15.95, 14.824], [0.638, 6.136, 14.852], [-2.59, 9.372, 14.846], [-0.051, 3.925, 15.363], [0.17, 0.708, 15.381], [-3.288, 7.172, 15.387], [-6.577, 10.466, 15.406], [-9.857, 13.732, 15.384], [-3.018, 3.971, 15.447], [-6.278, 7.239, 15.424], [-9.577, 10.51, 15.415], [-4.259, 11.03, 16.14], [-7.538, 14.304, 16.176], [2.244, 4.488, 16.225], [-0.98, 7.763, 16.213], [1.645, 2.141, 16.748], [-1.582, 5.429, 16.784], [-4.85, 8.702, 16.734], [-8.142, 11.976, 16.738], [-1.471, 2.462, 16.758], [-4.732, 5.737, 16.758], [-8.025, 8.996, 16.717], [-11.318, 12.288, 16.749], [0.65, 6.127, 17.471], [-2.628, 9.408, 17.439], [-5.9, 12.658, 17.416], [-9.184, 15.924, 17.456], [0.003, 3.834, 18.258], [-3.262, 7.125, 18.237], [-6.552, 10.378, 18.21], [-9.822, 13.64, 18.252], [-3.071, 4.052, 18.253], [-6.339, 7.33, 18.219], [-9.623, 10.585, 18.221], [0.174, 0.78, 18.264], [2.269, 4.485, 19.069], [-0.987, 7.764, 19.044], [-4.267, 11.032, 18.993], [-7.544, 14.296, 19.027], [-1.399, 2.359, 19.731], [-4.661, 5.639, 19.7], [-7.946, 8.897, 19.677], [-11.217, 12.162, 19.711], [-1.674, 5.537, 19.711], [-4.952, 8.813, 19.681], [-8.231, 12.064, 19.702], [1.579, 2.254, 19.731], [0.64, 6.126, 20.379], [-2.631, 9.403, 20.338], [-5.907, 12.659, 20.337], [-9.173, 15.923, 20.375], [0.039, 3.81, 21.037], [-3.222, 7.087, 21.006], [-6.51, 10.345, 20.994], [-9.783, 13.602, 21.031], [-3.112, 4.093, 21.017], [-6.388, 7.363, 20.99], [-9.673, 10.615, 21.012], [0.148, 0.807, 21.044], [-0.992, 7.774, 21.664], [-4.268, 11.034, 21.633], [-7.545, 14.284, 21.676], [2.275, 4.487, 21.7], [-1.64, 5.505, 22.49], [-4.918, 8.773, 22.453], [-8.202, 12.012, 22.492], [1.593, 2.229, 22.533], [-4.695, 5.685, 22.469], [-7.983, 8.935, 22.468], [-11.255, 12.194, 22.509], [-1.403, 2.391, 22.529], [0.653, 6.124, 23.283], [-2.627, 9.42, 23.245], [-5.912, 12.636, 23.265], [-9.186, 15.926, 23.316]]}}], "notes_on_the_results": {"notes": ["in cell 1 the two interfaces together are rich in the semiconductor's anions, as the search could choose among a face's endings and add atoms; a real contact with fewer to draw on could have another barrier", "the search could add or remove atoms at the chemical potentials given, as if from a reservoir, and the interface energy includes what that gained; had the two crystals been their only source, with pure elements left over or the alloy's proportions shifted, the same cells would give 2.09 J/m², or less if those elements reacted in turn", "along (001) this ordered alloy is a stack of pure planes, and the search tried only three of each face's four endings, so which parent compound's layer meets the contact, and a surplus of up to a plane, may come from that limit or from only a slight preference"]}, "run_times": ["structure search with the learned potential PET-MAD, 2 runs (224 to 229 atoms): 1,395 to 1,449 s each on 16 vCPUs (AMD EPYC).", "r²SCAN relaxation in our DFT code, 2 runs (224 to 229 atoms): 232 to 288 s each on 60 vCPUs (AMD EPYC, Intel Xeon).", "r²SCAN single point in our DFT code (229 atoms): 941 s on 60 vCPUs (Intel Xeon).", "r²SCAN single point in our DFT code (224 atoms): 181 s on 60 vCPUs (AMD EPYC)."]}